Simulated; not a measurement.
{"formula": "Ti6IrAs2", "space_group": "P-62m", "property": "electric field gradients and quadrupole couplings", "method": {"name": "r²SCAN", "program": "dft", "known_error": "These runs use the DFT code's usual PAW data, as the ground state did."}, "notes": ["The gradients are for atoms at rest. Vzz is the tensor's principal value of largest size. A coupling is the size of eQVzz/h, for the isotope's tabulated quadrupole moment Q (Stone, IAEA, INDC(NDS)-0833, 2021). A site's number counts its element's sites in the structure's order.", "Spin–orbit coupling is left out, which can move the gradients at and beside Ir. In our tests it moved some heavy elements' by next to nothing, and Bi's in Bi₂Se₃ by over half."], "caution": "Some of these results are doubtful; see the notes after them.", "values": {"sites": {"Ti1": {"Vzz_1e21_V_per_m2": -3.81, "asymmetry": 0.56, "isotope": "49Ti", "quadrupole_coupling_size_MHz": 22.8, "highest_NQR_line_MHz": 4.72}, "Ti2": {"Vzz_1e21_V_per_m2": 2.95, "asymmetry": 0.64, "isotope": "49Ti", "quadrupole_coupling_size_MHz": 17.6, "highest_NQR_line_MHz": 3.61}, "Ir": {"Vzz_1e21_V_per_m2": 44.6, "asymmetry": 0.01, "Vzz_axis": "along c", "isotope": "191Ir", "quadrupole_coupling_size_MHz": 879, "highest_NQR_line_MHz": 440}, "As": {"Vzz_1e21_V_per_m2": 1.62, "asymmetry": 0.2, "isotope": "75As", "quadrupole_coupling_size_MHz": 12.2, "highest_NQR_line_MHz": 6.14}}}, "structure": {"cell": {"a": 7.052, "c": 3.386}, "sites": [["Ti", "3f", 0.4127, 0, 0], ["Ti", "3g", 0.7385, 0, 0.5], ["Ir", "1a", 0, 0, 0], ["As", "2d", "1/3", "2/3", 0.5]], "relaxed_in": "r²SCAN", "starting_structure": "a guess, made by putting other elements into a structure that a learned potential had relaxed, and scaling its cell"}, "ground_state": {"method": "r²SCAN", "program": "dft", "energy_above_hull_meV_per_atom": 49, "magnetic_order": "antiferromagnetic", "kind_of_order_is_decided_in_this_method": false}, "notes_on_the_results": {"notes": ["By Löwdin's projections in the DFT code, Ir's d orbitals hold 7.93 electrons, and dxy + dx²−y² − (dxz + dyz)/2 − dz² is +0.03, with z along the axis of Vzz. These counts move charge from anions to cations, so they compare only between sites with like neighbours, and to about 0.03 electron. A positive imbalance makes Vzz more positive, but uneven p orbitals, which aren't counted, often outweigh it.", "The gradient at Ir is less sure than the known error says.", "At Ti1, Ti2 and As, a coarser mesh of k-points may change the gradient by up to a quarter, or by 0.04 × 10²¹ V/m² where it is small.", "The gradients are those of the magnetic state, whose order, uneven filling of the orbitals or slight distortion can give a site a gradient or an asymmetry that the structure's symmetry forbids. Where it makes a site's atoms differ, the largest is given. Vzz runs from −3.81 to −3.63 at Ti1 and from +2.78 to +2.95 at Ti2. An NQR line leaves out the hyperfine field of that order, which would split it.", "The remaining notes are on the crystal's structure and ground state.", "DFT often gives a metal weak moments that the real one lacks, so this one's may not be real.", "In its magnetic order, a distortion strains the crystal by up to 0.2%, which is averaged out in the structure that is given."]}, "run_times": {"this_property": ["r²SCAN single point with electric field gradients (18 atoms, 720 k-points, spin-polarised): 7.8 min on 16 vCPUs (Intel Xeon).", "r²SCAN single point with electric field gradients on a coarser k-mesh as a check (18 atoms, 300 k-points, spin-polarised): 3.5 min on 16 vCPUs (Intel Xeon).", "r²SCAN single point (18 atoms, 512 k-points, spin-polarised): 2.4 min on 16 vCPUs (AMD EPYC).", "Together these used 3.6 vCPU-hours."]}}